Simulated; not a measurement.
{"formula": "ScMnRuAl", "space_group": "F-43m", "property": "orbital make-up of the electronic states", "method": {"name": "r²SCAN, with Löwdin's projections of the states", "program": "our DFT code", "known_error": "In our tests on 61 crystals, our DFT code and VASP agreed within 0.05 eV on a centre and 1 point on a share nine times in ten, but another choice of orbitals often changes a share by 10 to 60% of itself, and typically moves a centre by 0.1 eV, or by 0.3 for an early metal's d and 0.7 for a metal's p."}, "notes": ["Our DFT code projects the states on free atoms' orbitals, made orthogonal by Löwdin's method, and our own script averages over energy, so counts and shares are approximate.", "A shell's centre is the mean energy of the middle 80% of its filled states, over all its element's atoms, and its marks are the means around their 10% and 90% points. Its count includes its share of the bonds, so a formally empty shell has one too.", "Energies are from the valence-band top, and states are counted down to −12 eV, or −17 for Sc 3d and Al 3p. A shell may have gaps between its marks, so its centre is a mean and needn't be a level. Weight in a distant band can pull a mark far out, and the centre too.", "The shares of the highest filled and the lowest empty state are means over any states that are degenerate with them. Those within 0.3 eV can differ, since a flatter band nearby can outweigh that state.", "The rest of the states lies in shells that aren't named, such as most elements' outer s, or in no orbital, as between the atoms. Most metals' empty p shells aren't projected on, so their neighbours' counts and shares take in part of that weight.", "The d shell of Sc is wide enough to take in part of the neighbours' states, so its weight in the filled states can be too high.", "The remaining notes are on the crystal's structure and ground state.", "r²SCAN can choose the wrong magnetic order, or give one to a crystal that really has none."], "caution": "The crystal's structure or ground state is in some doubt; see the notes after the results.", "values": {"filled_shells": {"Sc 3d": {"electrons_per_atom": 2.0, "centre_eV": -2.37, "lower_mark_eV": -5.1, "upper_mark_eV": -0.5}, "Mn 3d": {"electrons_per_atom": 5.6, "centre_eV": -3.55, "lower_mark_eV": -4.6, "upper_mark_eV": -1.7}, "Ru 4d": {"electrons_per_atom": 7.6, "centre_eV": -2.38, "lower_mark_eV": -4.2, "upper_mark_eV": -1.3}, "Al 3p": {"electrons_per_atom": 2.5, "centre_eV": -3.19, "lower_mark_eV": -5.2, "upper_mark_eV": -0.8}}, "shares_within_0.3_eV_of_the_valence_band_top_percent": {"Sc 3d": 56, "Mn 3d": 12, "Al 3p": 10, "Ru 4d": 9, "the rest": 13}, "shares_within_0.3_eV_of_the_conduction_band_bottom_percent": {"Mn 3d": 41, "Ru 4d": 21, "Sc 3d": 20, "Al 3p": 12, "the rest": 6}, "shares_of_the_highest_filled_state_percent": {"Sc 3d": 67, "Mn 3d": 17, "Al 3p": 1, "the rest": 16}, "shares_of_the_lowest_empty_state_percent": {"Mn 3d": 43, "Sc 3d": 22, "Ru 4d": 17, "Al 3p": 14, "the rest": 5}}, "structure": {"cell": {"a": 6.254}, "sites": [["Sc", "4a", 0, 0, 0], ["Mn", "4c", 0.25, 0.25, 0.25], ["Ru", "4d", 0.75, 0.75, 0.75], ["Al", "4b", 0.5, 0.5, 0.5]], "relaxed_in": "r²SCAN", "starting_structure": "a calculated one from the Open Quantum Materials Database"}, "ground_state": {"method": "r²SCAN", "program": "our DFT code", "energy_above_hull_meV_per_atom": 2, "magnetic_order": "antiferromagnetic"}, "notes_on_the_results": {"notes": ["The remaining notes are on the crystal's structure and ground state.", "Calculated moments can open a gap as narrow as this crystal's in one that is really a metal, as r²SCAN's do in TaSe₂, though a real gap may also be wider."]}, "run_times": {"this_property": ["Our DFT code, r²SCAN single point with density of states (8 atoms, 10×10×10 k-mesh, 15×15×15 k-mesh for the density of states, spin-polarised): 57 s on 16 vCPUs (Intel Xeon)."]}}